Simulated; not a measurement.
{"material": "amorphous In₅₆Al₂₄Zn₂₀ oxide", "nominal_atomic_percent": {"Al": 10.0, "In": 23.33, "O": 58.33, "Zn": 8.33}, "how_its_cells_were_made": "The learned potential PET-MAD-S 1.6 cooled 6 melts of about 100 atoms (starting temperature 3100 to 3600 K) at 69 to 79 K/ps, with its pressure corrected to DFT's, to 45% of their starting temperature, and then to 300 K in a few ps. VASP, in r²SCAN+rVV10 without spin, then relaxed each glass's atoms and volume at 0 K. Springs kept the hot anions from pairing. So fast a quench leaves more disorder than a real glass has, and the composition may really crystallise or unmix.", "cells": 6, "density": {"method": "The volume that VASP's r²SCAN+rVV10 gave after the learned potential's quench.", "known_error": "It was 4% from the measured density (root mean square) in 45 oxide glasses and dense films.", "g_per_cm3": 5.91}, "thermal_conductivity": {"method": "Calculated by the harmonic theory of Allen and Feldman, in r²SCAN+rVV10 without spin, by our plane-wave PAW DFT code. That relaxed each cell's atoms again at its volume, to 0.003 eV/Å, and found its force constants by perturbation theory, at 500 eV and Γ. They were interpolated to 4×4×4 wavevectors, with the long-ranged forces of the Born charges. A mode's diffusivity sums its couplings to the others by the heat flux, and we gave that sum's delta function a Gaussian's standard deviation of 1.1 to 1.2 meV, which is four spacings of the lower half of the modes. The modes have Bose–Einstein statistics, and the structure is frozen at every temperature. Anharmonicity, the long free paths of sound waves, any electrons' heat and a film's interfaces are left out.", "known_error": "It usually reads low, and it failed its check on films. For about 55 bulk oxide glasses at room temperature, it gave a median 0.8 of the measured value, and 0.65 to 1.1 for eight in ten. About a quarter of those were measured as diffusivities, which we multiplied by our own heat capacities. For 19 oxide and nitride films the median was 0.8 too, but that range was 0.5 to 1.6, and it predicted the changes between one laboratory's films no better than assuming none. In–Zn and In–Ga–Zn oxides read 0.45 to 0.75, and no oxide of Hf or Zr could be checked. Other temperatures are nearly unchecked, and the cold values can be much lower still, as Si₃N₄'s was at 100 K.", "numerical_tests": "In tests on three to fourteen oxide cells each, other k-points, a higher cutoff or HSE06 moved the value at 300 K by under 2%. Twice the atoms moved Al₂O₃'s by 2%, and SiO₂'s by −1 ± 8%. VASP's force constants, with our own sum, agreed within 3% in two cells.", "cautions": ["Some of these results are doubtful; see the notes after them."], "at_300_k_w_per_m_k": 0.773, "its_standard_error_over_the_cells": 0.01, "by_cell_at_300_k_w_per_m_k": {"1": 0.811, "2": 0.771, "3": 0.738, "4": 0.754, "5": 0.785, "6": 0.778}, "thermal_diffusivity_at_300_k_mm2_per_s": 0.305, "by_temperature_w_per_m_k": {"100 K": 0.416, "150 K": 0.556, "200 K": 0.656, "250 K": 0.725, "300 K": 0.773, "400 K": 0.832, "500 K": 0.864, "600 K": 0.883}, "notes_on_the_results": {"cautions": ["In cell 6, some interpolated modes away from Γ are imaginary, and are left out."]}}, "minimum_thermal_conductivity": {"method": "Cahill and Pohl's formula, for comparison, with the speeds of sound from Voigt's averages of VASP's r²SCAN+rVV10 elastic constants. For those a learned potential proposed how the ions follow a strain.", "known_error": "For about 75 oxides and nitrides, the value at 300 K was a median 1.0 times the measured one, and 0.7 to 1.6 for eight in ten. Such cells' Young's moduli average about a fifth under the measured ones, so the speeds are probably a tenth low.", "longitudinal_and_transverse_speeds_km_per_s": [5.41, 2.72], "at_300_k_w_per_m_k": 0.99, "at_high_temperature_w_per_m_k": 1.1}, "thermodynamics": {"method": "Our harmonic sums over the same r²SCAN+rVV10 modes of our DFT code, at constant volume.", "known_error": "They weren't checked against measurements. They leave out anharmonicity, expansion, the glass transition and the configurational entropy.", "heat_capacity_j_per_g_k": {"100 K": 0.183, "150 K": 0.271, "200 K": 0.34, "250 K": 0.391, "300 K": 0.429, "400 K": 0.477, "500 K": 0.504, "600 K": 0.521}, "vibrational_entropy_at_300_k_j_per_k_and_mole_of_atoms": 20.4, "zero_point_energy_mev_per_atom": 66.9}, "vibrations": {"method": "Our sums over the same harmonic r²SCAN+rVV10 modes and Allen–Feldman diffusivities of our DFT code, with the cells pooled. A participation ratio is 1 where all atoms share a mode's energy equally.", "known_error": "They weren't checked against measurements. In four cells of various glasses, VASP's wavenumbers agreed within about 5 cm⁻¹ (root mean square). So small a cell describes the lowest band poorly, and overstates a localised mode's participation ratio.", "columns": ["per cent of the modes", "their mean diffusivity in mm²/s", "per cent of the conductivity at 300 K", "their mean participation ratio at Γ", "per cent of the infrared intensity at Γ, by the Born charges of every cell"], "by_wavenumber_per_cm": {"0 to 50": [1.5, 0.885, 5.7, 0.11, 0.2], "50 to 100": [8.5, 0.451, 16.3, 0.24, 1.2], "100 to 150": [11.2, 0.396, 18.5, 0.29, 2.4], "150 to 200": [9.2, 0.362, 13.6, 0.34, 3.5], "200 to 250": [7.7, 0.27, 8.2, 0.36, 5.2], "250 to 300": [6.8, 0.228, 5.8, 0.35, 7.5], "300 to 350": [6.9, 0.232, 5.6, 0.33, 7.2], "350 to 400": [7.1, 0.239, 5.7, 0.32, 9.9], "400 to 450": [6.8, 0.271, 5.6, 0.32, 13.7], "450 to 500": [6.3, 0.258, 4.6, 0.29, 9.5], "500 to 550": [6.2, 0.238, 3.9, 0.27, 9.9], "550 to 600": [5.8, 0.195, 2.7, 0.22, 7.0], "600 to 650": [4.7, 0.173, 1.8, 0.2, 5.0], "650 to 700": [3.9, 0.12, 0.9, 0.14, 4.6], "700 to 750": [3.0, 0.109, 0.6, 0.09, 5.1], "750 to 800": [2.1, 0.132, 0.4, 0.08, 3.7], "800 to 850": [1.6, 0.091, 0.2, 0.06, 2.9], "850 to 900": [0.6, 0.029, 0.0, 0.03, 1.0], "900 to 950": [0.1, 0.009, 0.0, 0.02, 0.1], "950 to 1000": [0.1, 0.022, 0.0, 0.02, 0.2]}}, "dielectric_response": {"method": "Perturbation theory in r²SCAN+rVV10 by our DFT code, on a shifted 2×2×2 mesh, with the ions' part from the harmonic modes at Γ. One soft mode can dominate that part in a cell, so these are medians over every cell.", "known_error": "These weren't themselves checked against measurements. In 356 oxide cells both constants were a median 2% above those of a method in VASP, whose static constant erred by about 25% against measured oxides. That one was 1.6 to 1.8 times too high for five of nine films with much La or Zr, and only 0.4 to 0.6 of the four highest measured constants, those of Nb₂O₅, SrTa₂O₆, LaLuO₃ and a bismuth borate.", "electronic_dielectric_constant": 4.0, "static_dielectric_constant": 14.4, "mean_born_charges_e": {"Al": 2.82, "In": 3.22, "O": -2.07, "Zn": 2.13}}, "run_times": ["r²SCAN+rVV10 relaxation, perturbation theory with a field and Allen–Feldman sums in our DFT code, 6 runs (96 to 103 atoms): 472 to 679 s each on 16 vCPUs (AMD EPYC)."]}